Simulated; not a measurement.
{"formula": "TiVFeRu", "space_group": "P4mm", "property": "plasma frequency and Fermi velocity", "method": {"name": "r²SCAN", "program": "The DFT code and BoltzTraP2 26.3.1", "known_error": "In our tests on 28 metals, its plasma frequencies missed the measured ones by 13% in the median and were mostly too high, most of all in the magnets Fe and FeSn, at 1.7 and 2.6 times the measured."}, "notes": ["BoltzTraP2 interpolated the bands from 354 irreducible k-points. The sums over the Fermi surface are at 300 K, without spin–orbit coupling. The plasma frequency is Drude's, unscreened. All electrons are taken to have one mean free path λ, which isn't calculated. Correlations that make electrons heavier are left out.", "These are the figures of the magnetic order that is given, and can change much with that order.", "The remaining notes are on the crystal's structure and ground state.", "r²SCAN puts the magnetic metals Cr, Fe and Co too low in energy beside many of their compounds, so one that has been made can seem unstable, most of all where that element is among its competing phases.", "r²SCAN can give a metal moments that are too large, or that the real one lacks, and can choose the wrong order."], "structure": {"cell": {"a": 2.992, "c": 5.971}, "sites": [["Ti", "1a", 0, 0, 0], ["V", "1a", 0, 0, 0.4851], ["Fe", "1b", 0.5, 0.5, 0.254], ["Ru", "1b", 0.5, 0.5, 0.7363]], "relaxed_in": "r²SCAN", "starting_structure": "a calculated one from the Alexandria database"}, "values": {"plasma_frequency_eV": 4.0, "rms_fermi_velocity_1e5_m_per_s": 3.51, "resistivity_times_mean_free_path_1e-16_ohm_m2": 11.5, "lowest_plasma_frequency_eV": 3.99, "highest_plasma_frequency_eV": 4.02, "resistivity_times_mean_free_path_along_best_axis_1e-16_ohm_m2": 10.8, "resistivity_times_mean_free_path_along_worst_axis_1e-16_ohm_m2": 12.0, "spin_polarisation_of_current_percent": 15}, "ground_state": {"method": "r²SCAN", "program": "dft", "energy_above_hull_meV_per_atom": 124, "magnetic_order": "ferrimagnetic"}, "notes_on_the_results": {"notes": ["The plasma frequency is 3.99 eV in the ab plane and 4.02 along c, with a root mean square of 4.00.", "The resistivity times λ is 12.0 × 10⁻¹⁶ Ω m² in the ab plane and 10.8 along c, with a harmonic mean of 11.5.", "The mean plasma frequency is 3.03 eV for the majority spin and 2.61 eV for the minority spin, which add in squares. In these sums the two spins have 0.47 and 0.19 states per eV and atom, with root-mean-square velocities of 3.15 and 4.27 × 10⁵ m/s. With one relaxation time, the current's spin polarisation is 15%, in favour of the majority spin."]}, "run_times": {"this_property": ["r²SCAN single point with band energies (4 atoms, 3,872 k-points, bands at 135 k-points, spin-polarised): 56 s on 4 vCPUs (Intel Xeon).", "r²SCAN single point with band energies, 2 runs (4 atoms, 3,872 k-points, spin-polarised): 12 s (bands at 354 k-points) and 17 s (bands at 320 k-points) on 16 vCPUs (AMD EPYC).", "BoltzTraP2, band interpolation and Boltzmann transport, 2 runs (4 atoms, 9 bands): 6 s (135 irreducible k-points) and 6 s (354 irreducible k-points) on 4 vCPUs (AMD EPYC).", "Together these used 12 vCPU-minutes."]}}